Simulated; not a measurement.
{"series": "Cu in place of Si at the interfaces of WSi2 (C11b)", "what_changes": "the other material or the faces that meet", "about": "These values are gathered from the members' own records, and the series may have further members that aren't given here. A pair of members is compared in the methods that have both. The methods disagree on it if two put it in opposite orders, each by more than any stated margin, and it's otherwise too close to tell if one is within that margin. Signs are counted likewise. A percentage is null where the mean size is within the margin. Agreement between methods doesn't show that they're right.", "quantities": [{"quantity": "segregation energy, in eV: the guest's lowest form at the interface less its lowest in the bulk, so negative where it's bound", "methods_and_checks": ["r²SCAN relaxations, from a learned potential's search, with the other methods as single points on those structures, scaled to their own lattices. They're at 0 K, with one guest in a small periodic cell. A guest is kept to its named sort of site, in the bulk too, though it may prefer another. In our tests on 6 cases at interfaces, twice the area moved the lowest segregation energy by 0.04 eV on average (8% of the mean size, and at most 0.11 eV), and the change in the work of separation by 0.07 eV on average (8% of the mean size, and at most 0.18 eV). Harder searches on other potentials found a form over 0.05 eV lower, in the bulk or at the interface, in none of 20 random cases, and on the faces in 4 of 20. None of those tests had a compound wire or SiO2. The perfect crystal's energy, from which a segregation energy counts, is corrected to a cell of 432 sites, by a method's own change there, or else by that of r²SCAN (or RPBE, for RPBE+D4). In MoSi2 and WSi2 a defect's energy can converge slowly with the cell's size. So a weak binding's sign may differ at a lower coverage. Too few measurements could be compared to pass or fail our segregation energies at interfaces. Against the only one, a loosely measured enthalpy at Al's interface with Al₂O₃, r²SCAN bound the guest too weakly, by 57% of the measured size."], "members": [{"member": "coincidence interface of tetragonal WSi2(110) with N-terminated TiN(111)", "r²SCAN": -0.06, "RPBE": -0.06}, {"member": "coincidence interface of tetragonal WSi2(110) with Si-terminated 3C-SiC(111)", "r²SCAN": 0.14, "PBEsol": 0.17, "RPBE": 0.23}, {"member": "coincidence interface of tetragonal WSi2(110) with Ti-terminated TiN(111)", "r²SCAN": -0.04, "PBEsol": 0.0, "RPBE": -0.02}, {"member": "coincidence interface of tetragonal WSi2(110) with Ta-terminated WC-type TaN(0001)", "r²SCAN": -0.64, "PBEsol": -0.58, "RPBE": -0.55}]}, {"quantity": "change in the ideal work of separation, in eV for each guest, when the interface is parted into two free faces, with the guest on the face of the wire", "methods_and_checks": ["r²SCAN relaxations, from a learned potential's search, with the other methods as single points on those structures, scaled to their own lattices. They're at 0 K, with one guest in a small periodic cell. A guest is kept to its named sort of site, in the bulk too, though it may prefer another. In our tests on 6 cases at interfaces, twice the area moved the lowest segregation energy by 0.04 eV on average (8% of the mean size, and at most 0.11 eV), and the change in the work of separation by 0.07 eV on average (8% of the mean size, and at most 0.18 eV). Harder searches on other potentials found a form over 0.05 eV lower, in the bulk or at the interface, in none of 20 random cases, and on the faces in 4 of 20. None of those tests had a compound wire or SiO2. This sort missed its lab check, of the sign of a guest's effect on adhesion. With the guest in the lowest form that counted on either face, r²SCAN (in some cases r²SCAN+rVV10) had the right sign in 12 of 13 cases where it lowers a measured adhesion, and in 6 of 11 where it raises one (3 of 11 before we found values on oxides' faces unsound, and stopped counting them). With the guest kept on the wire's face those were 9 of 13 and 9 of 11. Most of the measurements are loose, and a bare face can be far more reactive than a real one."], "members": [{"member": "coincidence interface of tetragonal WSi2(110) with N-terminated TiN(111)", "note": "So its faces are metastable, and the value of a guest that disturbs them is unsure by up to about 0.8 eV.", "r²SCAN": -0.18, "PBEsol": -0.14, "RPBE": -0.1}, {"member": "coincidence interface of tetragonal WSi2(110) with Si-terminated 3C-SiC(111)", "note": "In r²SCAN, PBEsol and RPBE, on the faces, the cell without the guest is magnetic, and the guest can change its moments. "}, {"member": "coincidence interface of tetragonal WSi2(110) with Ti-terminated TiN(111)", "note": "In r²SCAN, PBEsol and RPBE, on the faces, the cell without the guest is magnetic, and the guest can change its moments. The clean WSi2 parts more easily within itself, so this isn't where the joint would break, and its own atoms may also gain by staying on the other face."}, {"member": "coincidence interface of tetragonal WSi2(110) with Ta-terminated WC-type TaN(0001)", "note": "In r²SCAN, on the faces, the cell without the guest is magnetic, which may be an artefact. The clean WSi2 parts more easily within itself, so this isn't where the joint would break, and its own atoms may also gain by staying on the other face.", "r²SCAN": 0.2, "PBEsol": 0.2, "RPBE": 0.08}]}, {"quantity": "change in the ideal work of separation, in eV for each guest, when the interface is parted into two free faces, with the guest on the face of the other material", "methods_and_checks": ["r²SCAN relaxations, from a learned potential's search, with the other methods as single points on those structures, scaled to their own lattices. They're at 0 K, with one guest in a small periodic cell. A guest is kept to its named sort of site, in the bulk too, though it may prefer another. In our tests on 6 cases at interfaces, twice the area moved the lowest segregation energy by 0.04 eV on average (8% of the mean size, and at most 0.11 eV), and the change in the work of separation by 0.07 eV on average (8% of the mean size, and at most 0.18 eV). Harder searches on other potentials found a form over 0.05 eV lower, in the bulk or at the interface, in none of 20 random cases, and on the faces in 4 of 20. None of those tests had a compound wire or SiO2. This sort missed its lab check, of the sign of a guest's effect on adhesion. With the guest in the lowest form that counted on either face, r²SCAN (in some cases r²SCAN+rVV10) had the right sign in 12 of 13 cases where it lowers a measured adhesion, and in 6 of 11 where it raises one (3 of 11 before we found values on oxides' faces unsound, and stopped counting them). With the guest kept on the wire's face those were 9 of 13 and 9 of 11. Most of the measurements are loose, and a bare face can be far more reactive than a real one."], "members": [{"member": "coincidence interface of tetragonal WSi2(110) with Si-terminated 3C-SiC(111)", "note": "In r²SCAN, PBEsol and RPBE, on the faces, the cell without the guest is magnetic, and the guest can change its moments. ", "r²SCAN": 0.5, "PBEsol": 0.48}, {"member": "coincidence interface of tetragonal WSi2(110) with Ti-terminated TiN(111)", "note": "In r²SCAN, PBEsol and RPBE, on the faces, the cell without the guest is magnetic, and the guest can change its moments. The clean WSi2 parts more easily within itself, so this isn't where the joint would break, and its own atoms may also gain by staying on the other face.", "r²SCAN": 0.63, "PBEsol": 0.83, "RPBE": 0.3}, {"member": "coincidence interface of tetragonal WSi2(110) with Ta-terminated WC-type TaN(0001)", "note": "In r²SCAN, on the faces, the cell without the guest is magnetic, which may be an artefact. The clean WSi2 parts more easily within itself, so this isn't where the joint would break, and its own atoms may also gain by staying on the other face.", "r²SCAN": 0.79, "PBEsol": 1.03, "RPBE": 0.48}]}]}